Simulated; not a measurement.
{"material": "TaNi₂Ga on GaAs(001)", "family": "metallic compounds on III–V and II–VI semiconductors", "design": {"semiconductor": "GaAs", "face": "(001)", "contact": "TaNi2Ga"}, "name": "TaNi₂Ga on GaAs(001)", "semiconductor": "GaAs", "semiconductor_face": "(001)", "contact": "TaNi2Ga", "contact_structure": "relaxed from COD 1522471", "contact_space_group": "Fm-3m", "spin": "none, so any magnetic order is left out", "terminating_element": null, "segregated_element": null, "method": "Periodic cells of alternating semiconductor and contact, each with two interfaces and its own orientation of the contact, which takes the strain. The learned potential PET-MAD chose each cell's endings and arrangement. Our DFT code then relaxed all but the semiconductor's middle in r²SCAN (PAW, 480 eV). A barrier joins r²SCAN's Fermi level to the bulk's HSE06 band edges through the electrostatic potential in that middle, with spin–orbit coupling in the valence edge. It and the interface energy are means of the cell's two interfaces. The interface energy is against the bulk semiconductor and the strained contact, whose strain energy is the learned potential's, at the chemical potentials given, and against the pure element for any added atoms. A relaxation has settled once its forces are under 0.12 eV/Å and the next step promises under 0.03 eV, or once they are under 0.35 eV/Å and two steps have gained under 0.03 eV.", "check_against_measurements": {"summary": "This method failed its comparison with measurements on such contacts. Against 47 published barriers of cleanly laid contacts on III–V crystals, nearly all pure metals and two on an antimony-covered face, it was 0.30 eV off (root mean square), and 0.19 eV too low on average. The difference between two contacts on one crystal was 0.22 eV off, which is worse than the 0.17 eV of predicting none, though the difference between two semiconductors under one metal did beat that. These compounds, the ordered alloys and interface energies are unchecked. So these values are this method's, and aren't known to be a real contact's.", "properties": {}}, "notes": ["arsenic's chemical potential is against its layers as r²SCAN relaxed them, which lie much further apart than in grey arsenic", "every interface is clean and at 0 K; the search lets the outer 3 to 4 Å of each crystal mix, which for a reactive metal can take up most or all of the contact, as that may be only 11 Å thick", "the search is short and can miss the lowest arrangement, and the barriers have no image lowering or band bending", "the k-mesh is shifted to leave out the zone's centre, so states at a band's very edge aren't sampled; a negative barrier means that the Fermi level lies in the band, and its size is rough", "VASP supplied the band edges' small steps from the k-mesh to the true extrema, and the spin–orbit shift"], "electron_barrier_eV": 0.75, "hole_barrier_eV": 0.47, "hse06_band_gap_eV": 1.23, "interface_energy_J_per_m2": 0.94, "values_are": "means over the cells", "cells_without_a_result": 0, "barrier_standard_error_eV": 0.09, "barrier_standard_error_is": "from these cells' scatter", "chemical_potentials_against_the_elements_eV": {"Ga": -0.45, "As": -0.45, "Ta": -0.51, "Ni": -0.25}, "cells": [{"contact_face": "(100)", "contact_strains_percent": [-4.2, -4.2], "area_angstrom2": 64.3, "formula": "As36Ga48Ni34Ta16", "electron_barrier_eV": 0.93, "hole_barrier_eV": 0.3, "interface_energy_J_per_m2": 0.68, "k_mesh": [4, 4, 1], "largest_force_eV_per_angstrom": 0.105, "relaxation_settled": true, "thickest_mixed_layer_angstrom": 0.0, "contact_atoms": 66, "contact_atoms_over_3.6_angstrom_from_the_semiconductors": 48, "structure_from_the_learned_potential": {"lattice_angstrom": [[8.019, 0.0, 0.0], [0.0, 8.019, 0.0], [1.998, -1.993, 37.866]], "species": ["Ni", "Ni", "Ni", "Ni", "Ni", "Ni", "Ni", "Ni", "Ga", "Ga", "Ta", "Ta", "Ga", "Ta", "Ta", "Ga", "Ni", "Ni", "Ni", "Ni", "Ni", "As", "As", "As", "As", "Ga", "Ga", "Ga", "Ga", "As", "As", "As", "As", "Ga", "Ga", "Ga", "Ga", "As", "As", "As", "As", "Ga", "Ga", "Ga", "Ga", "As", "As", "As", "As", "Ga", "Ga", "Ga", "Ga", "As", "As", "As", "As", "Ga", "Ga", "Ga", "Ga", "As", "As", "As", "As", "Ga", "Ga", "Ga", "Ga", "As", "As", "As", "As", "Ga", "Ga", "Ga", "Ga", "As", "As", "As", "As", "Ga", "Ga", "Ga", "Ga", "As", "As", "As", "As", "Ni", "Ni", "Ni", "Ni", "Ni", "Ga", "Ta", "Ta", "Ga", "Ta", "Ta", "Ga", "Ga", "Ni", "Ni", "Ni", "Ni", "Ni", "Ni", "Ni", "Ni", "Ga", "Ga", "Ga", "Ga", "Ta", "Ta", "Ta", "Ta", "Ni", "Ni", "Ni", "Ni", "Ni", "Ni", "Ni", "Ni", "Ga", "Ga", "Ga", "Ga", "Ta", "Ta", "Ta", "Ta"], "cartesian_positions_angstrom": [[0.015, 7.998, -15.768], [4.002, 7.996, -15.768], [0.018, 4.025, -15.761], [3.997, 4.023, -15.761], [6.013, 6.008, -15.689], [2.003, 6.005, -15.674], [2.004, 1.996, -15.621], [6.016, 1.991, -15.594], [2.004, 8.005, -14.152], [2.004, 4.007, -14.151], [7.96, 6.012, -14.104], [4.066, 6.012, -14.103], [6.014, 3.987, -14.066], [4.002, 1.996, -14.072], [0.006, 1.997, -14.071], [6.014, 0.007, -14.059], [3.964, 4.02, -12.668], [0.043, 4.023, -12.668], [3.962, 7.998, -12.662], [0.044, 7.997, -12.662], [2.002, 6.005, -12.544], [4.001, 2.001, -11.411], [0.011, 2.001, -11.41], [7.896, 6.007, -11.387], [4.132, 6.006, -11.388], [6.015, 1.999, -10.0], [2.004, 6.01, -9.973], [2.004, 2.001, -9.965], [6.014, 6.008, -9.782], [2.007, 8.011, -8.542], [2.008, 4.008, -8.542], [6.018, 3.956, -8.49], [6.018, 0.042, -8.491], [3.994, 8.02, -7.1], [0.021, 0.001, -7.1], [0.021, 4.007, -7.1], [3.994, 4.007, -7.1], [4.009, 6.013, -5.676], [4.004, 2.003, -5.672], [8.02, 6.013, -5.675], [8.025, 2.003, -5.671], [6.015, 2.005, -4.253], [6.015, 6.015, -4.253], [2.005, 2.005, -4.253], [2.005, 6.015, -4.253], [6.015, 4.01, -2.835], [6.015, 0.0, -2.835], [2.005, 4.01, -2.835], [2.005, 0.0, -2.835], [0.0, 0.0, -1.418], [0.0, 4.01, -1.418], [4.01, 0.0, -1.418], [4.01, 4.01, -1.418], [0.0, 2.005, 0.0], [0.0, 6.015, 0.0], [4.01, 2.005, 0.0], [4.01, 6.015, 0.0], [2.005, 6.015, 1.418], [2.005, 2.005, 1.418], [6.015, 6.015, 1.418], [6.015, 2.005, 1.418], [2.005, 0.0, 2.835], [2.005, 4.01, 2.835], [6.015, 0.0, 2.835], [6.015, 4.01, 2.835], [4.01, 4.01, 4.253], [4.01, 0.0, 4.253], [8.019, 4.01, 4.253], [8.019, 0.0, 4.253], [4.009, 6.009, 5.669], [4.009, 2.01, 5.669], [8.019, 6.014, 5.673], [8.019, 2.005, 5.673], [2.006, 2.025, 7.098], [6.011, 2.025, 7.098], [6.011, 5.998, 7.098], [2.006, 5.998, 7.098], [5.964, 8.02, 8.486], [2.048, 0.001, 8.486], [6.016, 4.01, 8.538], [1.999, 4.01, 8.537], [8.014, 0.003, 9.778], [4.007, 4.014, 9.958], [-0.002, 4.011, 9.969], [4.005, 0.004, 9.993], [0.002, 6.135, 11.378], [0.001, 1.884, 11.38], [4.008, 2.018, 11.401], [4.008, 6.009, 11.401], [8.012, 4.01, 12.542], [6.029, 2.048, 12.656], [6.029, 5.964, 12.656], [1.987, 5.964, 12.658], [1.989, 2.044, 12.66], [5.993, 8.017, 14.051], [4.007, 6.003, 14.064], [4.008, 2.012, 14.066], [2.018, 8.016, 14.057], [-0.005, 1.942, 14.098], [-0.004, 6.074, 14.098], [1.992, 4.008, 14.144], [6.017, 4.008, 14.148], [4.008, 8.017, 15.583], [4.003, 4.008, 15.622], [-0.003, 4.01, 15.666], [8.01, 8.018, 15.681], [1.989, 2.026, 15.757], [1.988, 5.999, 15.759], [6.033, 6.006, 15.761], [6.033, 2.021, 15.762], [-0.003, 2.006, 17.33], [-0.003, 6.012, 17.333], [4.006, 2.005, 17.304], [4.006, 6.013, 17.302], [2.021, 0.001, 17.292], [2.01, 4.01, 17.316], [5.99, 0.0, 17.299], [6.003, 4.011, 17.314], [1.996, 1.989, 18.93], [2.001, 6.036, 18.929], [6.012, 1.993, 18.93], [6.01, 6.031, 18.93], [4.005, 0.005, 18.935], [4.01, 4.016, 18.948], [0.002, 0.008, 18.9], [-0.002, 4.012, 18.938], [6.014, 0.003, 20.557], [6.013, 4.011, 20.524], [1.995, 0.004, 20.559], [1.996, 4.012, 20.522], [-0.006, 6.038, 20.551], [-0.006, 1.988, 20.557], [4.004, 6.028, 20.551], [4.004, 1.999, 20.551]]}, "structure_relaxed_in_r2scan": {"lattice_angstrom": [[8.019, 0.0, 0.0], [0.0, 8.019, 0.0], [2.003, -1.996, 37.856]], "species": ["Ni", "Ni", "Ni", "Ni", "Ni", "Ni", "Ni", "Ni", "Ga", "Ga", "Ta", "Ta", "Ga", "Ta", "Ta", "Ga", "Ni", "Ni", "Ni", "Ni", "Ni", "As", "As", "As", "As", "Ga", "Ga", "Ga", "Ga", "As", "As", "As", "As", "Ga", "Ga", "Ga", "Ga", "As", "As", "As", "As", "Ga", "Ga", "Ga", "Ga", "As", "As", "As", "As", "Ga", "Ga", "Ga", "Ga", "As", "As", "As", "As", "Ga", "Ga", "Ga", "Ga", "As", "As", "As", "As", "Ga", "Ga", "Ga", "Ga", "As", "As", "As", "As", "Ga", "Ga", "Ga", "Ga", "As", "As", "As", "As", "Ga", "Ga", "Ga", "Ga", "As", "As", "As", "As", "Ni", "Ni", "Ni", "Ni", "Ni", "Ga", "Ta", "Ta", "Ga", "Ta", "Ta", "Ga", "Ga", "Ni", "Ni", "Ni", "Ni", "Ni", "Ni", "Ni", "Ni", "Ga", "Ga", "Ga", "Ga", "Ta", "Ta", "Ta", "Ta", "Ni", "Ni", "Ni", "Ni", "Ni", "Ni", "Ni", "Ni", "Ga", "Ga", "Ga", "Ga", "Ta", "Ta", "Ta", "Ta"], "cartesian_positions_angstrom": [[-0.014, 8.014, -15.758], [4.025, 8.015, -15.758], [-0.01, 4.003, -15.758], [4.022, 4.001, -15.757], [6.015, 6.01, -15.686], [2.004, 6.006, -15.715], [2.005, 2.0, -15.631], [6.015, 1.998, -15.605], [2.005, 8.008, -14.138], [2.005, 4.008, -14.137], [8.01, 6.009, -14.141], [4.02, 6.009, -14.142], [6.015, 4.014, -14.068], [4.004, 1.998, -14.089], [0.006, 1.998, -14.089], [6.015, -0.016, -14.065], [3.961, 4.022, -12.701], [0.05, 4.022, -12.7], [3.96, 7.995, -12.699], [0.05, 7.995, -12.698], [2.005, 6.009, -12.44], [4.001, 2.0, -11.406], [0.01, 2.0, -11.405], [7.87, 6.008, -11.408], [4.16, 6.008, -11.408], [6.015, 2.001, -10.022], [2.005, 6.011, -9.959], [2.005, 2.001, -9.987], [6.015, 6.011, -9.778], [2.005, 8.02, -8.538], [2.005, 4.001, -8.54], [6.014, 3.952, -8.494], [6.014, 0.05, -8.493], [3.996, 8.019, -7.092], [0.014, 0.0, -7.092], [0.014, 4.005, -7.094], [3.995, 4.005, -7.094], [4.01, 6.012, -5.675], [4.004, 2.003, -5.669], [8.02, 6.012, -5.675], [8.026, 2.003, -5.669], [6.015, 2.005, -4.253], [6.015, 6.015, -4.253], [2.005, 2.005, -4.253], [2.005, 6.015, -4.253], [6.015, 4.01, -2.835], [6.015, 0.0, -2.835], [2.005, 4.01, -2.835], [2.005, 0.0, -2.835], [0.0, 0.0, -1.418], [0.0, 4.01, -1.418], [4.01, 0.0, -1.418], [4.01, 4.01, -1.418], [0.0, 2.005, 0.0], [0.0, 6.015, 0.0], [4.01, 2.005, 0.0], [4.01, 6.015, 0.0], [2.005, 6.015, 1.418], [2.005, 2.005, 1.418], [6.015, 6.015, 1.418], [6.015, 2.005, 1.418], [2.005, 0.0, 2.835], [2.005, 4.01, 2.835], [6.015, 0.0, 2.835], [6.015, 4.01, 2.835], [4.01, 4.01, 4.253], [4.01, 0.0, 4.253], [8.019, 4.01, 4.253], [8.019, 0.0, 4.253], [4.009, 6.008, 5.67], [4.009, 2.011, 5.67], [8.02, 6.014, 5.676], [8.02, 2.005, 5.676], [2.007, 2.019, 7.095], [6.012, 2.019, 7.094], [6.012, 6.0, 7.094], [2.007, 6.0, 7.095], [5.961, 8.019, 8.495], [2.059, -0.0, 8.495], [6.011, 4.01, 8.541], [2.009, 4.01, 8.541], [8.019, 0.0, 9.78], [4.01, 4.01, 9.988], [0.0, 4.009, 9.962], [4.01, 0.0, 10.023], [0.001, 6.163, 11.408], [0.001, 1.854, 11.41], [4.009, 2.015, 11.406], [4.009, 6.005, 11.406], [8.017, 4.01, 12.446], [6.034, 2.051, 12.699], [6.033, 5.97, 12.699], [1.986, 5.971, 12.701], [1.985, 2.05, 12.701], [6.022, 8.021, 14.07], [4.01, 6.008, 14.09], [4.01, 2.014, 14.088], [1.996, 8.02, 14.074], [-0.001, 1.993, 14.144], [-0.001, 6.029, 14.14], [2.0, 4.011, 14.133], [6.018, 4.011, 14.136], [4.01, 8.021, 15.602], [4.007, 4.01, 15.631], [0.001, 4.012, 15.712], [8.017, 8.018, 15.693], [2.011, 2.0, 15.755], [2.008, 6.023, 15.755], [6.01, 6.028, 15.757], [6.008, 1.996, 15.757], [-0.0, 2.005, 17.326], [-0.0, 6.018, 17.329], [4.008, 2.012, 17.314], [4.008, 6.011, 17.311], [2.028, 0.002, 17.329], [2.013, 4.011, 17.334], [5.99, 0.002, 17.335], [6.005, 4.011, 17.331], [2.006, 2.005, 18.926], [2.011, 6.016, 18.926], [6.01, 2.009, 18.926], [6.005, 6.012, 18.926], [4.006, 0.0, 18.947], [4.011, 4.015, 18.948], [0.003, 0.005, 18.892], [-0.001, 4.01, 18.918], [6.016, 0.002, 20.545], [6.025, 4.012, 20.518], [2.001, 0.002, 20.547], [1.992, 4.012, 20.517], [-0.002, 6.038, 20.516], [-0.002, 1.987, 20.52], [4.009, 6.024, 20.528], [4.008, 2.0, 20.524]]}}, {"contact_face": "(110)", "contact_strains_percent": [1.6, -4.2], "area_angstrom2": 96.5, "formula": "As53Ga76Ni57Ta28", "electron_barrier_eV": 0.62, "hole_barrier_eV": 0.61, "interface_energy_J_per_m2": 1.0, "rough_electron_barriers_at_the_semiconductors_upper_and_lower_faces_from_the_field_in_its_middle_eV": [0.79, 0.45], "k_mesh": [4, 2, 1], "largest_force_eV_per_angstrom": 0.063, "relaxation_settled": true, "thickest_mixed_layer_angstrom": 0.2, "contact_atoms": 113, "contact_atoms_over_3.6_angstrom_from_the_semiconductors": 80, "structure_from_the_learned_potential": {"lattice_angstrom": [[8.019, 0.0, 0.0], [0.0, 12.029, 0.0], [-0.073, 0.431, 39.331]], "species": ["Ni", "Ni", "Ga", "Ta", "Ga", "Ta", "Ga", "Ga", "Ta", "Ni", "Ni", "Ta", "Ni", "Ni", "Ni", "Ni", "Ni", "Ga", "Ga", "Ni", "Ni", "Ni", "Ga", "Ni", "Ga", "Ta", "Ta", "Ta", "Ta", "Ni", "Ni", "Ni", "As", "As", "As", "As", "As", "Ga", "Ga", "Ga", "Ga", "Ga", "Ga", "As", "As", "As", "As", "As", "As", "Ga", "Ga", "Ga", "Ga", "Ga", "Ga", "As", "As", "As", "As", "As", "As", "Ga", "Ga", "Ga", "Ga", "Ga", "Ga", "As", "As", "As", "As", "As", "As", "Ga", "Ga", "Ga", "Ga", "Ga", "Ga", "As", "As", "As", "As", "As", "As", "Ga", "Ga", "Ga", "Ga", "Ga", "Ga", "As", "As", "As", "As", "As", "As", "Ga", "Ga", "Ga", "Ga", "Ga", "Ga", "As", "As", "As", "As", "As", "As", "Ga", "Ga", "Ga", "Ga", "Ga", "Ga", "As", "As", "As", "As", "As", "As", "Ga", "Ga", "Ga", "Ga", "Ga", "Ga", "As", "As", "As", "As", "Ni", "As", "As", "Ni", "Ta", "Ta", "Ta", "Ta", "Ni", "Ga", "Ni", "Ga", "Ni", "Ni", "Ga", "Ga", "Ni", "Ni", "Ni", "Ni", "Ni", "Ni", "Ni", "Ni", "Ni", "Ga", "Ta", "Ni", "Ni", "Ga", "Ta", "Ga", "Ta", "Ta", "Ga", "Ni", "Ni", "Ni", "Ni", "Ta", "Ta", "Ta", "Ta", "Ni", "Ni", "Ni", "Ni", "Ga", "Ga", "Ga", "Ga", "Ni", "Ni", "Ni", "Ni", "Ta", "Ta", "Ta", "Ta", "Ni", "Ni", "Ni", "Ni", "Ga", "Ga", "Ga", "Ga", "Ni", "Ni", "Ni", "Ni", "Ta", "Ta", "Ta", "Ta", "Ni", "Ni", "Ni", "Ni", "Ga", "Ga", "Ga", "Ga"], "cartesian_positions_angstrom": [[6.041, 4.486, -15.482], [1.998, 4.488, -15.498], [4.018, 11.843, -15.28], [0.008, 8.717, -15.372], [0.007, 11.97, -15.341], [4.019, 3.006, -15.188], [0.009, 5.868, -15.38], [4.017, 5.841, -15.266], [0.011, 2.917, -15.22], [6.13, 10.466, -15.297], [1.905, 10.463, -15.296], [4.021, 9.068, -14.934], [5.949, 7.215, -15.055], [2.085, 7.219, -15.064], [5.995, 1.2, -15.167], [2.041, 1.198, -15.162], [0.01, 10.296, -13.521], [6.038, 2.765, -13.32], [2.001, 2.764, -13.318], [0.014, 7.21, -13.334], [4.021, 1.299, -13.304], [4.022, 7.257, -13.211], [6.114, 8.7, -13.106], [0.009, 1.223, -13.225], [1.929, 8.701, -13.109], [5.992, 5.506, -13.148], [2.039, 5.504, -13.158], [5.708, 11.456, -13.046], [2.328, 11.455, -13.043], [0.01, 3.792, -12.574], [4.02, 3.749, -12.527], [4.02, 9.843, -12.152], [0.004, 11.514, -11.495], [4.008, 5.755, -11.353], [0.005, 5.806, -11.395], [4.006, 1.865, -11.116], [-0.003, 2.07, -11.01], [2.444, 10.183, -10.308], [5.576, 10.18, -10.3], [2.006, 5.988, -9.83], [6.015, 5.988, -9.836], [5.966, 1.915, -9.671], [2.046, 1.916, -9.671], [2.007, 8.155, -8.73], [6.016, 8.152, -8.729], [2.06, 11.876, -8.448], [5.964, 11.876, -8.446], [6.01, 4.004, -8.416], [2.014, 4.004, -8.414], [4.01, 8.06, -7.221], [0.001, 8.059, -7.222], [0.003, 11.929, -7.097], [4.011, 12.007, -6.998], [0.002, 4.012, -7.009], [4.012, 4.054, -6.999], [4.011, 2.016, -5.649], [4.01, 6.091, -5.694], [4.01, 9.981, -5.667], [8.02, 1.953, -5.691], [8.02, 6.067, -5.71], [8.02, 9.969, -5.671], [6.015, 10.024, -4.253], [6.015, 2.005, -4.253], [6.015, 6.015, -4.253], [2.005, 10.024, -4.253], [2.005, 2.005, -4.253], [2.005, 6.015, -4.253], [6.015, 0.0, -2.835], [6.015, 4.01, -2.835], [6.015, 8.019, -2.835], [2.005, 12.029, -2.835], [2.005, 4.01, -2.835], [2.005, 8.019, -2.835], [0.0, 8.019, -1.418], [0.0, 0.0, -1.418], [0.0, 4.01, -1.418], [4.01, 8.019, -1.418], [4.01, 0.0, -1.418], [4.01, 4.01, -1.418], [0.0, 10.024, 0.0], [0.0, 2.005, 0.0], [0.0, 6.015, 0.0], [4.01, 10.024, 0.0], [4.01, 2.005, 0.0], [4.01, 6.015, 0.0], [2.005, 6.015, 1.418], [2.005, 10.024, 1.418], [2.005, 2.005, 1.418], [6.015, 6.015, 1.418], [6.015, 10.024, 1.418], [6.015, 2.005, 1.418], [2.005, 8.019, 2.835], [2.005, 12.029, 2.835], [2.005, 4.01, 2.835], [6.015, 8.019, 2.835], [6.015, 12.029, 2.835], [6.015, 4.01, 2.835], [4.01, 4.01, 4.253], [4.01, 8.019, 4.253], [4.01, 0.0, 4.253], [8.019, 4.01, 4.253], [8.019, 8.019, 4.253], [8.019, 0.0, 4.253], [3.959, 6.012, 5.71], [4.024, 9.999, 5.661], [3.988, 2.033, 5.66], [7.979, 6.016, 5.707], [8.066, 10.001, 5.66], [8.033, 2.024, 5.66], [6.006, 2.104, 7.025], [6.05, 9.98, 7.032], [2.04, 9.983, 7.106], [1.999, 2.025, 7.108], [5.958, 6.02, 7.138], [1.948, 6.026, 7.164], [6.178, 0.041, 8.265], [2.233, 12.012, 8.444], [6.041, 8.029, 8.572], [1.842, 4.004, 8.6], [5.92, 4.017, 8.601], [2.019, 8.019, 8.636], [0.159, 12.006, 9.668], [4.376, 11.914, 9.843], [3.858, 3.896, 9.956], [-0.007, 8.079, 10.084], [4.076, 8.14, 10.046], [7.869, 3.965, 10.122], [7.492, 10.258, 11.224], [7.709, 1.729, 11.299], [3.694, 1.743, 11.28], [2.896, 10.24, 11.362], [5.175, 10.247, 11.399], [3.886, 5.88, 11.602], [7.91, 6.09, 11.678], [3.858, 8.186, 12.446], [5.788, 0.299, 12.839], [1.945, 0.349, 12.958], [5.755, 6.302, 13.374], [2.037, 6.302, 13.399], [7.98, 10.805, 13.434], [5.939, 9.095, 13.422], [3.887, 10.611, 13.466], [1.819, 9.083, 13.517], [3.939, 2.004, 13.528], [7.956, 1.806, 13.558], [5.971, 3.399, 13.57], [1.85, 3.398, 13.596], [3.903, 4.644, 13.792], [7.914, 4.856, 13.794], [7.9, 7.611, 13.793], [5.896, 10.922, 15.088], [1.911, 10.91, 15.174], [1.916, 1.559, 15.14], [5.909, 1.516, 15.06], [5.908, 4.901, 15.581], [1.898, 4.858, 15.612], [7.915, 0.245, 15.467], [3.921, 9.19, 15.5], [5.96, 7.653, 15.582], [1.837, 7.668, 15.639], [3.888, 6.285, 15.682], [7.888, 9.378, 15.544], [3.904, 0.208, 15.298], [3.947, 3.12, 15.75], [7.882, 3.159, 15.689], [7.922, 6.237, 15.772], [3.894, 4.675, 17.907], [3.913, 10.658, 17.629], [7.91, 4.817, 17.767], [7.917, 11.052, 17.677], [2.048, 0.391, 17.44], [1.973, 6.282, 17.781], [5.785, 0.405, 17.406], [5.831, 6.304, 17.749], [7.926, 1.693, 17.831], [7.92, 7.817, 17.739], [3.913, 1.972, 17.961], [3.865, 8.015, 17.859], [5.965, 9.364, 17.572], [5.955, 3.335, 17.755], [1.83, 9.4, 17.545], [1.859, 3.311, 17.709], [1.901, 1.698, 19.658], [1.848, 7.921, 19.71], [5.956, 1.674, 19.657], [6.033, 7.858, 19.723], [7.92, 9.515, 19.702], [7.929, 3.295, 19.827], [3.951, 9.411, 19.905], [3.946, 3.246, 19.995], [5.912, 11.008, 19.498], [5.88, 4.896, 19.942], [1.948, 10.984, 19.511], [1.99, 4.84, 19.956], [3.923, 6.446, 19.898], [3.923, 0.296, 19.846], [7.956, 6.27, 19.813], [7.947, 0.307, 19.901], [7.946, 10.788, 22.043], [7.956, 4.759, 21.941], [3.942, 10.743, 22.092], [3.938, 4.875, 21.943], [5.95, 6.5, 21.919], [5.928, 0.308, 21.878], [1.931, 6.504, 21.905], [1.951, 0.308, 21.882], [3.939, 8.052, 22.322], [3.943, 1.872, 22.216], [7.954, 7.992, 21.629], [7.946, 1.928, 21.987], [1.943, 3.263, 21.965], [1.932, 9.389, 21.921], [5.94, 3.278, 21.966], [5.949, 9.379, 21.936]]}, "structure_relaxed_in_r2scan": {"lattice_angstrom": [[8.019, 0.0, 0.0], [0.0, 12.029, 0.0], [-0.176, 0.487, 39.286]], "species": ["Ni", "Ni", "Ga", "Ta", "Ga", "Ta", "Ga", "Ga", "Ta", "Ni", "Ni", "Ta", "Ni", "Ni", "Ni", "Ni", "Ni", "Ga", "Ga", "Ni", "Ni", "Ni", "Ga", "Ni", "Ga", "Ta", "Ta", "Ta", "Ta", "Ni", "Ni", "Ni", "As", "As", "As", "As", "As", "Ga", "Ga", "Ga", "Ga", "Ga", "Ga", "As", "As", "As", "As", "As", "As", "Ga", "Ga", "Ga", "Ga", "Ga", "Ga", "As", "As", "As", "As", "As", "As", "Ga", "Ga", "Ga", "Ga", "Ga", "Ga", "As", "As", "As", "As", "As", "As", "Ga", "Ga", "Ga", "Ga", "Ga", "Ga", "As", "As", "As", "As", "As", "As", "Ga", "Ga", "Ga", "Ga", "Ga", "Ga", "As", "As", "As", "As", "As", "As", "Ga", "Ga", "Ga", "Ga", "Ga", "Ga", "As", "As", "As", "As", "As", "As", "Ga", "Ga", "Ga", "Ga", "Ga", "Ga", "As", "As", "As", "As", "As", "As", "Ga", "Ga", "Ga", "Ga", "Ga", "Ga", "As", "As", "As", "As", "Ni", "As", "As", "Ni", "Ta", "Ta", "Ta", "Ta", "Ni", "Ga", "Ni", "Ga", "Ni", "Ni", "Ga", "Ga", "Ni", "Ni", "Ni", "Ni", "Ni", "Ni", "Ni", "Ni", "Ni", "Ga", "Ta", "Ni", "Ni", "Ga", "Ta", "Ga", "Ta", "Ta", "Ga", "Ni", "Ni", "Ni", "Ni", "Ta", "Ta", "Ta", "Ta", "Ni", "Ni", "Ni", "Ni", "Ga", "Ga", "Ga", "Ga", "Ni", "Ni", "Ni", "Ni", "Ta", "Ta", "Ta", "Ta", "Ni", "Ni", "Ni", "Ni", "Ga", "Ga", "Ga", "Ga", "Ni", "Ni", "Ni", "Ni", "Ta", "Ta", "Ta", "Ta", "Ni", "Ni", "Ni", "Ni", "Ga", "Ga", "Ga", "Ga"], "cartesian_positions_angstrom": [[6.019, 4.451, -15.508], [2.001, 4.45, -15.506], [4.009, 11.848, -15.279], [-0.002, 8.716, -15.344], [0.0, 11.883, -15.236], [4.012, 2.962, -15.185], [0.001, 5.878, -15.397], [4.008, 5.848, -15.27], [-0.002, 2.946, -15.144], [6.109, 10.409, -15.264], [1.911, 10.406, -15.262], [4.011, 9.035, -14.944], [5.951, 7.219, -15.054], [2.068, 7.221, -15.057], [6.023, 1.176, -15.15], [1.995, 1.18, -15.148], [-0.0, 10.187, -13.44], [6.031, 2.711, -13.277], [1.989, 2.716, -13.279], [0.001, 7.224, -13.315], [4.009, 1.274, -13.29], [4.01, 7.259, -13.184], [6.084, 8.664, -13.08], [0.002, 1.179, -13.12], [1.936, 8.664, -13.082], [6.012, 5.425, -13.204], [2.008, 5.429, -13.203], [5.694, 11.431, -13.028], [2.325, 11.431, -13.028], [-0.001, 3.787, -12.526], [4.011, 3.771, -12.547], [4.01, 9.82, -12.085], [0.0, 11.447, -11.462], [4.01, 5.775, -11.358], [0.0, 5.827, -11.388], [4.01, 1.895, -11.117], [0.0, 2.076, -10.963], [2.415, 10.192, -10.3], [5.605, 10.193, -10.3], [2.009, 5.998, -9.847], [6.011, 5.998, -9.846], [5.967, 1.935, -9.667], [2.053, 1.935, -9.666], [2.001, 8.168, -8.714], [6.019, 8.168, -8.714], [2.056, 11.883, -8.446], [5.963, 11.884, -8.445], [6.007, 4.02, -8.412], [2.013, 4.021, -8.411], [4.01, 8.066, -7.227], [0.0, 8.066, -7.22], [0.0, 11.93, -7.098], [4.01, 11.998, -7.001], [0.0, 4.014, -7.011], [4.01, 4.057, -7.002], [4.01, 2.012, -5.648], [4.01, 6.098, -5.69], [4.01, 9.98, -5.657], [8.019, 1.951, -5.685], [8.02, 6.072, -5.704], [8.02, 9.972, -5.662], [6.015, 10.024, -4.253], [6.015, 2.005, -4.253], [6.015, 6.015, -4.253], [2.005, 10.024, -4.253], [2.005, 2.005, -4.253], [2.005, 6.015, -4.253], [6.015, 0.0, -2.835], [6.015, 4.01, -2.835], [6.015, 8.019, -2.835], [2.005, 12.029, -2.835], [2.005, 4.01, -2.835], [2.005, 8.019, -2.835], [0.0, 8.019, -1.418], [0.0, 0.0, -1.418], [0.0, 4.01, -1.418], [4.01, 8.019, -1.418], [4.01, 0.0, -1.418], [4.01, 4.01, -1.418], [0.0, 10.024, 0.0], [0.0, 2.005, 0.0], [0.0, 6.015, 0.0], [4.01, 10.024, 0.0], [4.01, 2.005, 0.0], [4.01, 6.015, 0.0], [2.005, 6.015, 1.418], [2.005, 10.024, 1.418], [2.005, 2.005, 1.418], [6.015, 6.015, 1.418], [6.015, 10.024, 1.418], [6.015, 2.005, 1.418], [2.005, 8.019, 2.835], [2.005, 12.029, 2.835], [2.005, 4.01, 2.835], [6.015, 8.019, 2.835], [6.015, 12.029, 2.835], [6.015, 4.01, 2.835], [4.01, 4.01, 4.253], [4.01, 8.019, 4.253], [4.01, 0.0, 4.253], [8.019, 4.01, 4.253], [8.019, 8.019, 4.253], [8.019, 0.0, 4.253], [3.958, 6.009, 5.702], [4.018, 9.999, 5.656], [3.984, 2.035, 5.653], [7.994, 6.013, 5.708], [8.066, 10.004, 5.657], [8.034, 2.026, 5.659], [6.002, 2.107, 7.028], [6.047, 9.982, 7.03], [2.035, 9.973, 7.11], [2.001, 2.02, 7.111], [5.962, 5.993, 7.132], [1.964, 6.02, 7.182], [6.146, 0.046, 8.26], [2.232, 12.007, 8.438], [6.063, 8.01, 8.532], [1.854, 3.997, 8.604], [5.909, 4.01, 8.607], [2.042, 8.018, 8.652], [0.139, 11.955, 9.64], [4.363, 11.88, 9.871], [3.853, 3.89, 10.01], [-0.01, 8.07, 10.094], [4.135, 8.247, 10.043], [7.875, 3.951, 10.132], [7.409, 10.244, 11.196], [7.75, 1.693, 11.303], [3.68, 1.722, 11.303], [2.807, 10.259, 11.403], [5.092, 10.242, 11.462], [3.78, 5.852, 11.656], [7.828, 6.07, 11.704], [3.78, 8.181, 12.417], [5.812, 0.298, 12.804], [1.756, 0.355, 12.943], [5.681, 6.33, 13.374], [1.949, 6.323, 13.422], [7.901, 10.667, 13.413], [5.83, 9.077, 13.444], [3.795, 10.713, 13.504], [1.763, 9.066, 13.509], [3.856, 1.909, 13.555], [7.859, 1.981, 13.566], [5.856, 3.384, 13.596], [1.805, 3.391, 13.614], [3.826, 4.632, 13.808], [7.832, 4.814, 13.812], [7.818, 7.623, 13.811], [5.825, 10.925, 15.079], [1.829, 10.908, 15.178], [1.83, 1.546, 15.149], [5.846, 1.49, 15.081], [5.804, 4.856, 15.61], [1.848, 4.806, 15.65], [7.846, 0.226, 15.412], [3.842, 9.211, 15.493], [5.873, 7.684, 15.614], [1.783, 7.704, 15.659], [3.818, 6.302, 15.658], [7.821, 9.353, 15.562], [3.824, 0.208, 15.434], [3.863, 3.094, 15.731], [7.806, 3.143, 15.716], [7.848, 6.204, 15.766], [3.823, 4.806, 17.731], [3.832, 10.774, 17.646], [7.848, 4.734, 17.816], [7.84, 10.91, 17.682], [1.847, 0.356, 17.485], [1.822, 6.295, 17.756], [5.816, 0.368, 17.441], [5.836, 6.296, 17.74], [7.84, 1.814, 17.887], [7.84, 7.885, 17.698], [3.832, 1.818, 17.912], [3.819, 7.88, 17.79], [5.826, 9.367, 17.579], [5.833, 3.322, 17.763], [1.829, 9.377, 17.586], [1.831, 3.297, 17.739], [1.842, 1.683, 19.702], [1.787, 7.888, 19.719], [5.821, 1.668, 19.681], [5.884, 7.868, 19.706], [7.835, 9.433, 19.746], [7.839, 3.263, 19.894], [3.841, 9.364, 19.845], [3.835, 3.274, 19.877], [5.823, 10.947, 19.542], [5.824, 4.847, 19.885], [1.847, 10.926, 19.579], [1.841, 4.833, 19.885], [3.832, 6.375, 19.836], [3.831, 0.255, 19.86], [7.844, 6.309, 19.8], [7.846, 0.296, 19.859], [7.844, 10.799, 21.977], [7.844, 4.805, 21.908], [3.833, 10.792, 22.037], [3.834, 4.78, 21.895], [5.793, 6.481, 21.874], [5.848, 0.316, 21.885], [1.874, 6.478, 21.872], [1.819, 0.318, 21.893], [3.834, 8.094, 22.263], [3.835, 1.855, 22.117], [7.845, 7.912, 21.728], [7.844, 1.887, 22.121], [1.828, 3.261, 21.949], [1.83, 9.396, 21.898], [5.84, 3.26, 21.947], [5.837, 9.396, 21.899]]}}, {"contact_face": "(100)", "contact_strains_percent": [-4.2, -4.2], "area_angstrom2": 80.4, "formula": "As45Ga60Ni50Ta20", "electron_barrier_eV": 0.72, "hole_barrier_eV": 0.51, "interface_energy_J_per_m2": 1.14, "rough_electron_barriers_at_the_semiconductors_upper_and_lower_faces_from_the_field_in_its_middle_eV": [0.63, 0.8], "k_mesh": [4, 4, 1], "largest_force_eV_per_angstrom": 0.1, "relaxation_settled": true, "thickest_mixed_layer_angstrom": 1.2, "contact_atoms": 90, "contact_atoms_over_3.6_angstrom_from_the_semiconductors": 51, "structure_from_the_learned_potential": {"lattice_angstrom": [[4.01, 8.019, 0.0], [-8.019, 4.01, 0.0], [-0.206, 3.974, 37.722]], "species": ["Ni", "Ni", "Ni", "Ni", "Ni", "Ni", "Ni", "Ni", "Ni", "Ni", "Ga", "Ga", "Ga", "Ga", "Ga", "Ta", "Ta", "Ta", "Ta", "Ta", "Ni", "Ni", "Ni", "Ni", "Ni", "Ni", "Ni", "As", "Ni", "As", "As", "Ni", "As", "As", "Ni", "Ga", "Ga", "Ga", "Ga", "Ga", "As", "As", "As", "As", "As", "Ga", "Ga", "Ga", "Ga", "Ga", "As", "As", "As", "As", "As", "Ga", "Ga", "Ga", "Ga", "Ga", "As", "As", "As", "As", "As", "Ga", "Ga", "Ga", "Ga", "Ga", "As", "As", "As", "As", "As", "Ga", "Ga", "Ga", "Ga", "Ga", "As", "As", "As", "As", "As", "Ga", "Ga", "Ga", "Ga", "Ga", "As", "As", "As", "As", "As", "Ga", "Ga", "Ga", "Ga", "Ga", "As", "As", "As", "As", "As", "Ga", "Ga", "Ga", "Ga", "Ga", "Ni", "Ni", "As", "As", "Ni", "As", "As", "Ni", "As", "Ni", "Ni", "Ni", "Ni", "Ni", "Ni", "Ta", "Ta", "Ta", "Ga", "Ta", "Ta", "Ga", "Ga", "Ga", "Ga", "Ni", "Ni", "Ni", "Ni", "Ni", "Ni", "Ni", "Ni", "Ni", "Ni", "Ga", "Ga", "Ga", "Ga", "Ga", "Ta", "Ta", "Ta", "Ta", "Ta", "Ni", "Ni", "Ni", "Ni", "Ni", "Ni", "Ni", "Ni", "Ni", "Ni", "Ga", "Ga", "Ga", "Ga", "Ga", "Ta", "Ta", "Ta", "Ta", "Ta"], "cartesian_positions_angstrom": [[-6.313, 4.946, -15.788], [-3.503, 4.554, -15.843], [-0.662, 4.227, -15.79], [-0.124, 7.178, -15.778], [-1.067, 1.494, -15.671], [-2.707, 10.262, -15.664], [0.272, 9.888, -15.695], [-3.221, 7.617, -15.615], [-5.91, 7.962, -15.559], [2.496, 6.814, -15.625], [-1.977, 5.93, -14.498], [-4.408, 9.295, -14.211], [0.54, 2.683, -14.24], [-5.083, 3.272, -14.203], [1.498, 8.414, -14.02], [-7.763, 3.978, -13.955], [-4.782, 5.976, -14.02], [-1.244, 8.556, -13.99], [-2.231, 3.272, -13.93], [0.644, 5.575, -13.925], [-3.224, 7.615, -13.084], [-5.82, 7.978, -12.732], [-2.675, 10.094, -12.528], [2.524, 6.55, -12.328], [-1.14, 1.624, -12.347], [-1.667, 5.652, -12.171], [-6.656, 5.795, -12.089], [-3.722, 4.218, -12.062], [0.166, 9.836, -11.97], [-0.203, 3.818, -11.89], [0.19, 7.251, -11.859], [-4.241, 6.295, -11.388], [-7.738, 3.916, -11.29], [-4.143, 8.624, -11.178], [-1.821, 8.144, -11.057], [-1.491, 10.326, -10.235], [-2.256, 1.948, -10.145], [2.072, 6.122, -9.94], [-2.416, 5.977, -9.839], [-5.838, 6.019, -9.781], [-2.038, 3.926, -8.563], [-1.958, 8.076, -8.575], [2.021, 8.089, -8.508], [1.881, 4.078, -8.5], [-5.924, 3.977, -8.45], [-4.031, 8.059, -7.172], [0.012, 7.999, -7.103], [-3.991, 12.001, -7.102], [-0.078, 4.018, -7.073], [-3.952, 3.981, -7.03], [-4.004, 1.97, -5.652], [-4.002, 6.044, -5.701], [-4.011, 10.015, -5.678], [0.005, 1.993, -5.686], [-0.016, 6.014, -5.664], [2.005, 6.015, -4.253], [-2.005, 2.005, -4.253], [-2.005, 6.015, -4.253], [-2.005, 10.024, -4.253], [-6.015, 6.015, -4.253], [2.005, 8.019, -2.835], [-2.005, 4.01, -2.835], [-2.005, 8.019, -2.835], [-6.015, 4.01, -2.835], [2.005, 4.01, -2.835], [-4.01, 8.019, -1.418], [4.01, 8.019, -1.418], [0.0, 4.01, -1.418], [0.0, 8.019, -1.418], [-4.01, 4.01, -1.418], [-4.01, 10.024, 0.0], [0.0, 2.005, 0.0], [0.0, 6.015, 0.0], [-4.01, 2.005, 0.0], [-4.01, 6.015, 0.0], [-2.005, 6.015, 1.418], [-2.005, 10.024, 1.418], [-6.015, 6.015, 1.418], [2.005, 6.015, 1.418], [-2.005, 2.005, 1.418], [-2.005, 8.019, 2.835], [-6.015, 4.01, 2.835], [2.005, 4.01, 2.835], [2.005, 8.019, 2.835], [-2.005, 4.01, 2.835], [0.0, 4.01, 4.253], [0.0, 8.019, 4.253], [-4.01, 4.01, 4.253], [-4.01, 8.019, 4.253], [0.0, 0.0, 4.253], [0.012, 6.003, 5.69], [-4.032, 2.004, 5.676], [-4.035, 6.011, 5.666], [-4.014, 10.024, 5.693], [-0.002, 2.019, 5.674], [-2.018, 2.071, 7.058], [-2.026, 5.993, 7.053], [-2.02, 9.974, 7.122], [-6.034, 6.031, 7.108], [2.015, 6.045, 7.144], [-5.865, 4.001, 8.466], [1.946, 8.145, 8.494], [-1.967, 7.933, 8.515], [-1.979, 4.036, 8.552], [-5.887, 7.999, 8.567], [-4.021, 11.767, 9.687], [0.06, 4.378, 9.86], [0.01, 7.807, 10.018], [-3.756, 7.544, 10.149], [-3.732, 4.27, 10.267], [-5.988, 4.03, 10.828], [-5.861, 7.988, 11.146], [2.807, 6.225, 11.268], [-1.96, 9.761, 11.297], [0.524, 6.071, 11.452], [-2.057, 2.25, 11.875], [-6.704, 5.945, 11.86], [-4.069, 5.962, 11.954], [-1.671, 5.753, 11.98], [-0.226, 3.738, 12.27], [-0.723, 8.116, 12.464], [-3.818, 8.708, 12.459], [-4.281, 3.032, 12.497], [-3.534, 11.432, 12.641], [1.9, 7.854, 12.697], [-5.543, 7.437, 13.821], [-0.454, 1.376, 13.887], [-2.62, 4.225, 13.885], [-5.553, 4.648, 13.944], [0.253, 6.416, 14.039], [-2.082, 9.838, 14.016], [-2.63, 7.058, 14.028], [0.672, 9.401, 14.145], [-4.936, 10.228, 14.174], [-0.073, 3.868, 14.62], [-3.298, 11.627, 15.375], [-4.1, 5.84, 15.551], [1.948, 7.894, 15.517], [-4.413, 3.13, 15.486], [-0.958, 8.106, 15.529], [-3.761, 8.536, 15.55], [1.671, 4.992, 15.764], [-6.742, 6.209, 15.742], [-1.436, 5.515, 15.818], [-1.804, 2.639, 15.784], [-0.475, 1.021, 17.134], [-2.901, 4.252, 17.301], [-5.275, 7.427, 17.328], [0.368, 6.672, 17.126], [-2.091, 9.841, 17.12], [-4.793, 10.316, 17.162], [0.625, 9.418, 17.183], [-5.674, 4.539, 17.181], [-0.056, 3.831, 17.362], [-2.559, 7.109, 17.306], [1.937, 7.857, 18.794], [-4.465, 3.004, 18.887], [-6.896, 6.059, 18.786], [-1.132, 5.611, 18.749], [-3.757, 8.814, 18.912], [1.618, 5.212, 18.776], [-0.871, 8.267, 18.886], [-3.3, 11.474, 18.859], [-1.737, 2.476, 18.729], [-4.211, 5.72, 18.836], [-0.074, 3.828, 20.333], [-2.485, 7.032, 20.342], [-4.905, 10.301, 20.543], [0.75, 9.46, 20.475], [-5.699, 4.63, 20.532], [-0.517, 1.059, 20.464], [-2.784, 4.268, 20.346], [-5.324, 7.391, 20.357], [0.364, 6.648, 20.452], [-2.088, 9.9, 20.435]]}, "structure_relaxed_in_r2scan": {"lattice_angstrom": [[4.01, 8.019, 0.0], [-8.019, 4.01, 0.0], [-0.237, 4.02, 37.673]], "species": ["Ni", "Ni", "Ni", "Ni", "Ni", "Ni", "Ni", "Ni", "Ni", "Ni", "Ga", "Ga", "Ga", "Ga", "Ga", "Ta", "Ta", "Ta", "Ta", "Ta", "Ni", "Ni", "Ni", "Ni", "Ni", "Ni", "Ni", "As", "Ni", "As", "As", "Ni", "As", "As", "Ni", "Ga", "Ga", "Ga", "Ga", "Ga", "As", "As", "As", "As", "As", "Ga", "Ga", "Ga", "Ga", "Ga", "As", "As", "As", "As", "As", "Ga", "Ga", "Ga", "Ga", "Ga", "As", "As", "As", "As", "As", "Ga", "Ga", "Ga", "Ga", "Ga", "As", "As", "As", "As", "As", "Ga", "Ga", "Ga", "Ga", "Ga", "As", "As", "As", "As", "As", "Ga", "Ga", "Ga", "Ga", "Ga", "As", "As", "As", "As", "As", "Ga", "Ga", "Ga", "Ga", "Ga", "As", "As", "As", "As", "As", "Ga", "Ga", "Ga", "Ga", "Ga", "Ni", "Ni", "As", "As", "Ni", "As", "As", "Ni", "As", "Ni", "Ni", "Ni", "Ni", "Ni", "Ni", "Ta", "Ta", "Ta", "Ga", "Ta", "Ta", "Ga", "Ga", "Ga", "Ga", "Ni", "Ni", "Ni", "Ni", "Ni", "Ni", "Ni", "Ni", "Ni", "Ni", "Ga", "Ga", "Ga", "Ga", "Ga", "Ta", "Ta", "Ta", "Ta", "Ta", "Ni", "Ni", "Ni", "Ni", "Ni", "Ni", "Ni", "Ni", "Ni", "Ni", "Ga", "Ga", "Ga", "Ga", "Ga", "Ta", "Ta", "Ta", "Ta", "Ta"], "cartesian_positions_angstrom": [[-6.305, 4.916, -15.682], [-3.429, 4.513, -15.806], [-0.687, 4.153, -15.773], [-0.122, 7.153, -15.726], [-1.05, 1.449, -15.657], [-2.7, 10.242, -15.584], [0.283, 9.885, -15.674], [-3.181, 7.631, -15.59], [-5.897, 7.917, -15.553], [2.466, 6.774, -15.511], [-1.949, 5.917, -14.481], [-4.39, 9.208, -14.125], [0.55, 2.634, -14.212], [-5.053, 3.303, -14.17], [1.478, 8.413, -13.971], [-7.802, 3.92, -13.946], [-4.733, 6.033, -14.037], [-1.253, 8.592, -13.999], [-2.199, 3.22, -13.894], [0.663, 5.494, -13.928], [-3.129, 7.544, -12.998], [-5.833, 7.952, -12.64], [-2.625, 10.117, -12.52], [2.458, 6.601, -12.323], [-1.15, 1.538, -12.283], [-1.656, 5.528, -12.159], [-6.643, 5.76, -12.041], [-3.748, 4.199, -12.069], [0.187, 9.838, -11.971], [-0.178, 3.698, -11.85], [0.14, 7.169, -11.895], [-4.27, 6.245, -11.382], [-7.746, 3.862, -11.275], [-4.085, 8.571, -11.163], [-1.708, 8.176, -11.024], [-1.483, 10.394, -10.257], [-2.245, 1.916, -10.131], [2.108, 6.131, -9.954], [-2.549, 6.009, -9.779], [-5.738, 6.045, -9.684], [-2.037, 3.927, -8.576], [-1.96, 8.096, -8.57], [2.002, 8.076, -8.48], [1.883, 4.118, -8.478], [-5.94, 3.974, -8.421], [-4.02, 8.086, -7.167], [-0.013, 7.995, -7.088], [-4.001, 12.015, -7.081], [-0.089, 4.024, -7.078], [-3.949, 3.984, -7.027], [-4.005, 1.973, -5.645], [-3.998, 6.056, -5.699], [-4.012, 10.027, -5.662], [0.002, 2.005, -5.677], [-0.02, 6.012, -5.654], [2.005, 6.015, -4.253], [-2.005, 2.005, -4.253], [-2.005, 6.015, -4.253], [-2.005, 10.024, -4.253], [-6.015, 6.015, -4.253], [2.005, 8.019, -2.835], [-2.005, 4.01, -2.835], [-2.005, 8.019, -2.835], [-6.015, 4.01, -2.835], [2.005, 4.01, -2.835], [-4.01, 8.019, -1.418], [4.01, 8.019, -1.418], [0.0, 4.01, -1.418], [0.0, 8.019, -1.418], [-4.01, 4.01, -1.418], [-4.01, 10.024, 0.0], [0.0, 2.005, 0.0], [0.0, 6.015, 0.0], [-4.01, 2.005, 0.0], [-4.01, 6.015, 0.0], [-2.005, 6.015, 1.418], [-2.005, 10.024, 1.418], [-6.015, 6.015, 1.418], [2.005, 6.015, 1.418], [-2.005, 2.005, 1.418], [-2.005, 8.019, 2.835], [-6.015, 4.01, 2.835], [2.005, 4.01, 2.835], [2.005, 8.019, 2.835], [-2.005, 4.01, 2.835], [0.0, 4.01, 4.253], [0.0, 8.019, 4.253], [-4.01, 4.01, 4.253], [-4.01, 8.019, 4.253], [0.0, 0.0, 4.253], [0.017, 6.0, 5.692], [-4.031, 2.004, 5.665], [-4.031, 6.01, 5.659], [-4.013, 10.022, 5.676], [-0.004, 2.021, 5.664], [-2.017, 2.081, 7.052], [-2.025, 5.986, 7.064], [-2.02, 9.981, 7.101], [-6.035, 6.032, 7.095], [2.03, 6.018, 7.142], [-5.865, 3.997, 8.429], [1.942, 8.138, 8.46], [-1.991, 7.951, 8.507], [-1.959, 4.028, 8.571], [-5.866, 7.982, 8.562], [-4.034, 11.76, 9.669], [0.098, 4.484, 9.841], [0.0, 7.623, 9.918], [-3.769, 7.53, 10.145], [-3.745, 4.242, 10.247], [-6.008, 4.073, 10.786], [-5.842, 7.974, 11.192], [2.845, 6.227, 11.325], [-1.935, 9.791, 11.34], [0.54, 6.085, 11.487], [-2.083, 2.248, 11.874], [-6.697, 5.95, 11.883], [-4.1, 5.922, 11.955], [-1.663, 5.796, 11.993], [-0.256, 3.741, 12.289], [-0.844, 8.07, 12.534], [-3.742, 8.68, 12.461], [-4.316, 3.086, 12.481], [-3.425, 11.43, 12.646], [1.922, 7.863, 12.708], [-5.542, 7.456, 13.818], [-0.449, 1.372, 13.896], [-2.585, 4.227, 13.86], [-5.532, 4.695, 13.969], [0.286, 6.397, 14.032], [-2.066, 9.866, 14.067], [-2.639, 7.037, 14.063], [0.689, 9.445, 14.115], [-4.895, 10.27, 14.167], [-0.054, 3.86, 14.64], [-3.276, 11.654, 15.392], [-4.098, 5.867, 15.618], [1.936, 7.914, 15.498], [-4.392, 3.169, 15.457], [-0.905, 8.096, 15.453], [-3.782, 8.553, 15.514], [1.703, 5.016, 15.735], [-6.737, 6.216, 15.768], [-1.416, 5.485, 15.83], [-1.816, 2.697, 15.795], [-0.492, 1.042, 17.125], [-2.924, 4.263, 17.302], [-5.254, 7.449, 17.319], [0.366, 6.681, 17.147], [-2.097, 9.866, 17.101], [-4.802, 10.341, 17.176], [0.626, 9.429, 17.178], [-5.679, 4.551, 17.228], [-0.039, 3.849, 17.356], [-2.517, 7.145, 17.271], [1.929, 7.885, 18.802], [-4.46, 2.996, 18.884], [-6.903, 6.115, 18.762], [-1.216, 5.535, 18.734], [-3.754, 8.798, 18.91], [1.616, 5.185, 18.763], [-0.869, 8.308, 18.894], [-3.329, 11.499, 18.901], [-1.712, 2.546, 18.709], [-4.154, 5.803, 18.828], [-0.088, 3.842, 20.371], [-2.491, 7.042, 20.305], [-4.91, 10.309, 20.558], [0.736, 9.465, 20.48], [-5.705, 4.664, 20.503], [-0.536, 1.102, 20.451], [-2.822, 4.258, 20.345], [-5.337, 7.425, 20.371], [0.356, 6.644, 20.406], [-2.087, 9.911, 20.4]]}}], "notes_on_the_results": {"notes": ["the chemical potentials given are in the middle of the range that the two crystals allow; the search could add or remove atoms at those, as if from a reservoir, and the interface energy includes what that gained; had the two crystals been their only source, with pure elements left over, the same cells would give about 1.4 J/m², or less if those elements reacted in turn", "the calculated gap is 0.2 to 0.4 eV narrower than the measured one"]}, "run_times": ["structure search with the learned potential PET-MAD, 4 runs (134 to 214 atoms): 504 to 691 s each on 16 vCPUs (AMD EPYC, Intel Xeon).", "r²SCAN relaxation in our DFT code, 2 runs (134 to 175 atoms): 272 to 826 s each on 16 vCPUs (AMD EPYC).", "r²SCAN single point in our DFT code (134 atoms): 1,873 s on 16 vCPUs (Intel Xeon).", "r²SCAN relaxation in our DFT code (214 atoms): 721 s on 60 vCPUs (AMD EPYC).", "r²SCAN single point in our DFT code, 2 runs (175 to 214 atoms): 190 to 338 s each on 60 vCPUs (AMD EPYC)."]}